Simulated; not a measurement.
{"step": "CH3CH(CH2)NCHCNC(CH2)CH2* + O* → CH3CH(CH)NCHCNC(CH2)CH2* + OH*", "face": "Ni(111)", "about": "Part of a network of reactions for the thermal atomic layer deposition of Ni on itself. The slab was cut from the crystal at rev-vdW-DF2's lattice (a = 3.497 Å), and is 6.1 Å thick, with its lowest 50% of atoms held. It's a magnet in rev-vdW-DF2, with up to 0.7 μB on an atom, and the learned potentials that proposed its structures take no spin. In rev-vdW-DF2's tests of this slab with Cl, CO and an adatom, a finer k-mesh than the energies' moved an energy of adsorption by up to 0.01 eV (0.8%), a wider cell (where the site was the same) by 0.007 eV (0.4%), and more held layers by 0.01 eV (0.6%), where the percentages are of those energies' mean size. r²SCAN+rVV10 makes the clean slab a stronger magnet than rev-vdW-DF2 does (0.81 μB an atom against 0.65), and can stand apart on it: counted from CH₄ and H₂, it puts a C atom 0.48 eV higher, against at most 0.13 on the pure metals without spin.", "method": "Plane-wave PAW DFT in our DFT code. rev-vdW-DF2 made the structures and vibrations, from starts that learned potentials proposed, and r²SCAN+rVV10, optB88-vdW and RPBE are single points on those structures. optB88-vdW is close kin to rev-vdW-DF2, so their agreement shows little, and RPBE has no dispersion, so it binds large fragments too weakly. A star marks what is adsorbed. Each fragment is alone in its cell on a clean face, where a film that grows is crowded and rough. Energies are electronic, with no zero-point energy unless they say so. The slab is Ni100, with its lowest 50 atoms held, in a cell of 1.32 nm² by 22.5 Å, with a dipole correction. Its k-mesh is 2×2 shifted for structures and 2×2 shifted for energies, which are extrapolated from a Gaussian smearing of 0.2 eV. Each energy had a search for lower electronic states. rev-vdW-DF2's also tested for a magnet, and the other methods have spin only where it found one. Wavenumbers are with the slab held still, so by the reduced mass the stretch of a bond to one of its atoms is too low, by up to about half where that atom is much the lighter. Reactants and products are each at their lowest found, and apart, from runs that aren't among those timed here. Atoms count as bonded within 1.22 times the sum of their covalent radii plus 0.1 Å, and hollows of different stacking aren't told apart.", "search": "The learned potential PET-MAD began 18 scans and 40 guesses with the bonds half made, and refined the lowest, which it also tried at 24 other places. Another learned potential climbed from 32 copies of the lowest tops. DFT tried 3 of the lowest paths, and a lower one may exist. Moves between sites and conformers are taken to be faster than the step. One calculator jumped between all these structures, which is the likely cause of any warning on its trajectory's energy.", "known_errors": ["Against 15 barriers of small molecules on Ru, Rh, Ir and NiAl, derived from measurements (three are those of functionals that match molecular beams, one of them RPBE), the mean absolute error was 0.41 eV (46% of the mean size) in rev-vdW-DF2, 0.50 (55%) in r²SCAN+rVV10, 0.35 (39%) in optB88-vdW and 0.16 (18%) in RPBE. On average rev-vdW-DF2 put the 7 from the gas 0.56 eV (77%) too low, the 5 splittings on the surface 0.29 eV (31%) too low and the 3 recombinations 0.28 eV (22%) too high. In rev-vdW-DF2, 29 differences between them of over 0.2 eV (0.87 on average) were 58% off, and 86% had the right sign. So rev-vdW-DF2 missed our pass mark (0.2 eV and 25%, with differences under 50% off and 85% right in sign). RPBE met it. Trends between faces are barely tested. No measured case had a halogen, a precursor or a large ligand, or was on Mo or a silicide.", "A random 162 steps were searched again on PET-MAD alone, about three times as hard and from another seed. In rev-vdW-DF2 its top was over 0.1 eV lower (about 14% of a typical barrier) in 24, and that much higher in 11. Only 10 of the lower ones were converged saddles that lead to the products, and those were at most 0.5 eV lower.", "As a test of the program alone, VASP made r²SCAN+rVV10 single points on the same structures for 1099 steps of smaller fragments without spin. Its barriers differed from our DFT code's by a mean 0.004 eV (0.6% of their mean size), and by at most 0.03."], "outcome": "The top is a saddle that was converged on DFT's forces, with a negative curvature along its mode. DFT relaxations from its two sides gave the structures before and after it. Those could stop at 0.05 eV/Å, so either may be a shelf and no true minimum.", "top_above_the_reactants_eV": {"rev-vdW-DF2": 1.11, "r²SCAN+rVV10": 0.93, "optB88-vdW": 1.19, "RPBE": 1.19, "range": "0.26 eV, 24% of their mean size (0.26 eV without RPBE)"}, "reaction_energy_eV": {"rev-vdW-DF2": 0.05, "r²SCAN+rVV10": -0.09, "optB88-vdW": 0.08, "RPBE": 0.1, "range": "0.19 eV, of values near zero (0.17 eV without RPBE)", "signs": "differ"}, "rates": {"about": "By transition-state theory, at kT/h over the highest in free energy of the top and the two sides, with no tunnelling, diffusion or count of equivalent paths. Where two fragments meet, a constant is per site, and is to be multiplied by both coverages. The adsorbate's atoms vibrate harmonically on a rigid slab, with imaginary modes and those under 50 cm⁻¹ raised to that, which understates the entropy of what is loosely bound.", "°C": [200, 300, 400], "forward": {"rev-vdW-DF2_zero_point_change_to_the_top_eV": -0.14, "rev-vdW-DF2_prefactor_over_the_top_at_300_°C_per_s": "9.6e+12", "log10_rate_constant_per_s": {"rev-vdW-DF2": [2.5, 4.4, 5.7], "r²SCAN+rVV10": [4.4, 6.0, 7.1], "optB88-vdW": [1.7, 3.8, 5.2], "RPBE": [1.7, 3.7, 5.2], "range": [2.7, 2.3, 1.9], "range_without_RPBE": [2.7, 2.2, 1.9]}}, "backward": {"rev-vdW-DF2_zero_point_change_to_the_top_eV": -0.1, "rev-vdW-DF2_prefactor_over_the_top_at_300_°C_per_s": "4.0e+12", "log10_rate_constant_per_s": {"rev-vdW-DF2": [2.4, 4.2, 5.4], "r²SCAN+rVV10": [2.9, 4.6, 5.8], "optB88-vdW": [1.9, 3.8, 5.1], "RPBE": [2.1, 3.9, 5.2], "range": [1.0, 0.8, 0.7], "range_without_RPBE": [1.0, 0.8, 0.7]}}}, "in_rev-vdW-DF2": {"apart": {"CH3CH(CH2)NCHCNC(CH2)CH2*": "C to 1 Ni (×4); N to 1 Ni; C to 3 Ni; N to 2 Ni; C to 2 Ni", "O*": "O to 3 Ni", "CH3CH(CH)NCHCNC(CH2)CH2*": "C to 3 Ni (×2); N to 1 Ni (×2); C to 1 Ni (×4)", "OH*": "O to 3 Ni"}, "along_the_path": {"before": {"eV_against_the_top_on_the_structures_mesh": -0.93, "parting_C15–H16_Å": 1.11, "forming_H16–O22_Å": 2.75, "bonded": "C to 1 Ni (×5); N to 1 Ni; C to 3 Ni; N to 2 Ni; O to 3 Ni"}, "top": {"eV_against_the_top_on_the_structures_mesh": 0.0, "parting_C15–H16_Å": 1.44, "forming_H16–O22_Å": 1.28, "bonded": "C to 1 Ni (×4); N to 1 Ni; C to 3 Ni (×2); N to 2 Ni; H to 1 Ni; O to 3 Ni"}, "after": {"eV_against_the_top_on_the_structures_mesh": -0.78, "parting_C15–H16_Å": 2.65, "forming_H16–O22_Å": 0.98, "bonded": "C to 1 Ni (×4); N to 1 Ni (×2); C to 3 Ni (×2); O to 2 Ni"}}, "at_the_top": {"bonds_to_the_slab_Å": {"C1–Ni(s)": [1.98], "C4–Ni(s)": [2.23], "C5–Ni(s)": [2.01], "N8–Ni(s)": [1.98], "C9–Ni(s)": [1.89, 2.18, 2.19], "C10–Ni(s)": [2.1], "N12–Ni(s)": [1.92, 2.28], "C15–Ni(s)": [2.02, 2.02, 2.21], "H16–Ni(s)": [1.75], "O22–Ni(s)": [1.88, 1.88, 2.17]}, "own_bonds_Å": {"C1–C4": 1.46, "C4–C5": 1.44, "C4–N8": 1.39, "N8–C9": 1.38, "C9–C10": 1.44, "C10–N12": 1.35, "N12–C13": 1.49, "C13–C15": 1.53, "C13–C18": 1.53}, "bader_charge_e": -1.89, "bader_charges_e": {"C1": -0.13, "C4": 0.34, "C5": -0.15, "N8": -1.05, "C9": 0.17, "C10": 0.41, "N12": -1.05, "C13": 0.34, "C15": -0.49, "C18": 0.02, "O22": -0.94}, "work_function_eV": {"clean": 5.34, "with_it": 4.47}, "d_band_centre_of_the_bonded_atoms_when_clean_eV": -1.46, "moment_of_the_cell_μB": {"clean": 64.57, "with_it": 62.24}, "largest_move_of_a_slab_atom_Å": 0.12, "wavenumbers_cm-1": "1564i 88 95 107 148 183 199 231 245 280 318 327 331 350 360 403 408 418 443 461 482 508 523 555 594 616 675 689 730 817 851 860 884 916 933 959 981 997 1023 1067 1093 1116 1166 1198 1240 1253 1267 1288 1306 1346 1379 1404 1406 1411 1429 1437 2773 2892 2939 2989 2998 3005 3013 3018 3068 3086", "structure_Å": "C1 0.00 0.00 2.07; H2 0.19 1.00 2.49; H3 -0.89 -0.49 2.49; C4 1.18 -0.85 2.00; C5 1.09 -2.29 2.06; H6 1.98 -2.82 2.40; H7 0.14 -2.69 2.42; N8 2.40 -0.19 1.97; C9 3.54 -0.80 1.50; C10 4.78 -0.38 2.09; H11 4.78 0.32 2.95; N12 5.95 -0.91 1.67; C13 7.16 -0.58 2.46; H14 7.03 0.42 2.90; C15 8.37 -0.57 1.52; H16 9.10 -1.81 1.63; H17 9.22 -0.05 2.03; C18 7.31 -1.62 3.58; H19 6.44 -1.59 4.25; H20 7.39 -2.63 3.14; H21 8.22 -1.41 4.16; O22 9.98 -2.71 1.34; Ni(s) -0.16 0.24 0.11; Ni(s) 1.08 -1.98 0.07; Ni(s) 2.34 0.31 0.06; Ni(s) 3.56 -1.97 0.01; Ni(s) 4.82 0.29 0.10; Ni(s) 6.03 -1.97 0.07; Ni(s) 8.47 -1.91 0.01; Ni(s) 7.34 0.29 0.01; Ni(s) 9.75 0.30 0.02; Ni(s) 9.76 -4.10 0.10; Ni(s) 11.02 -1.93 -0.01"}}, "notes": ["Whatever has over nine atoms other than H is in a wider cell than the rest. Each energy is taken against its own cell's clean slab."], "doubts": ["Some of these results are doubtful; see the notes after them."], "notes_on_the_results": {"doubts": ["CH3CH(CH2)NCHCNC(CH2)CH2* changes the cell's moment by -3.2 μB in rev-vdW-DF2, but by -1.1 in r²SCAN+rVV10, so their magnetic states may differ.", "CH3CH(CH)NCHCNC(CH2)CH2* changes the cell's moment by -3.9 μB in rev-vdW-DF2, but by -0.5 in r²SCAN+rVV10, so their magnetic states may differ.", "The top changes the cell's moment by -2.3 μB in rev-vdW-DF2, but by -0.3 in r²SCAN+rVV10, so their magnetic states may differ."]}, "run_times": ["a search for a fragment's poses with the learned potential PET-MAD (121 atoms): 1,146 s on 16 vCPUs (AMD EPYC).", "a search for a step's saddles with the learned potential PET-MAD (122 atoms): 2,956 s on 16 vCPUs (Intel Xeon).", "rev-vdW-DF2 search for a saddle and its ends in our DFT code, with the learned potential PET-MAD choosing the steps (122 atoms): 2,806 s on 16 vCPUs (AMD EPYC).", "rev-vdW-DF2 relaxation of a slab in our DFT code (100 atoms): 535 s on 16 vCPUs (Intel Xeon).", "rev-vdW-DF2 single point on a slab in our DFT code, with a search for lower electronic states, 3 runs (100 to 122 atoms): 277 to 460 s each on 16 vCPUs (AMD EPYC, Intel Xeon).", "r²SCAN+rVV10 single point on a slab in our DFT code, with a search for lower electronic states, 2 runs (100 to 122 atoms): 543 to 2,000 s each on 16 vCPUs (AMD EPYC).", "optB88-vdW single point on a slab in our DFT code, with a search for lower electronic states, 2 runs (100 to 122 atoms): 272 to 331 s each on 16 vCPUs (AMD EPYC).", "RPBE single point on a slab in our DFT code, with a search for lower electronic states, 2 runs (100 to 122 atoms): 229 to 262 s each on 16 vCPUs (AMD EPYC).", "searches for saddles and their ends with a learned potential, and not DFT (122 atoms): 9 s on one shared H100.", "rev-vdW-DF2 force constants of an adsorbate by finite differences in our DFT code, 4 runs (122 atoms): 1,731 to 2,421 s each on 16 vCPUs (AMD EPYC, Intel Xeon)."]}